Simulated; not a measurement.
{"title": "Ge (second layer) + Si (top layer) → Ge (top layer) + Si (second layer), on Si(001)-2×1, strained by −1.5% in its plane", "sort": "direct exchange between the top two layers", "process": "epitaxy on Si from the vapour, or its doping, pretreatment or contamination", "equation": "Ge (second layer) + Si (top layer) → Ge (top layer) + Si (second layer)", "surface": "Si(001)-2×1, strained by −1.5% in its plane: rows of dimers, eight to a cell. It is clean.", "series": [{"series": "direct exchange between the top two layers, as the strain changes (dopant: Ge; crystal: Si; face: (001)-2×1; cover: none)", "what_changes": "the strain", "here": "strained by −1.5% in its plane"}, {"series": "direct exchange between the top two layers, as the dopant changes (crystal: Si; face: (001)-2×1; cover: none; strain: strained by −1.5% in its plane)", "what_changes": "the dopant", "here": "Ge"}, {"series": "direct exchange between the top two layers, as the cover changes (dopant: Ge; crystal: Si; face: (001)-2×1; strain: strained by −1.5% in its plane)", "what_changes": "the cover", "here": "none"}], "method": {"slab": "The slab has 7 atomic layers, and was built, before its strain, at the bulk's r²SCAN+rVV10 lattice constants. Its lowest two layers are held, as is the underside's ending of H. The top's reconstruction and cover were chosen, and weren't tested against others. For this record DFT relaxed all but the 64 held atoms of the slab's 144 (GeSi₁₁₁H₃₂), in a periodic cell of 15.14 by 15.14 Å at 90° (2.29 nm²) that is 22.5 Å high.", "dft": "Plane-wave PAW DFT in our DFT code, with a cutoff of 510 eV (around which the plane waves fade out), the single k-point (0.25, 0.25), Gaussian smearing of 0.02 eV and a dipole correction. Structures were converged on r²SCAN+rVV10's own forces, to 0.03 eV/Å unless a doubt says otherwise, by our optimiser, in which a learned potential only chooses the next point. Each energy is then a single point with a search for lower electronic states, magnetic ones included. The values in HSE06-D3(BJ), rev-vdW-DF2 and RPBE are such single points on r²SCAN+rVV10's structures, and not those methods' own minima or saddles. RPBE has no dispersion term, so can put a state that dispersion binds, as it does a large adsorbed molecule, far too high.", "search": "Paths were searched with the potential PET-MAD (PET-MAD-S 1.6, learned from r²SCAN without spin), with D3(BJ) added. It relaxed 32 chains of images to 2 given ends, and found 32 paths, repeats included. 3 of the lowest paths were then tried in DFT. The record gives one that runs downhill from the gas if there is one, and otherwise the lowest, preferring those without side reactions. Each saddle has a negative curvature in DFT, and was followed down on both sides. A lower path, or another reaction altogether, may exist.", "zero_point_terms": "They are harmonic, from the vibrations of 7 atoms at and around the reacting bonds, with all the others held. Each is for r²SCAN+rVV10's own states, and needn't suit a method whose value is between others.", "warnings": "The optimiser's points go through the program's interface for dynamics, which can warn of a trajectory's energy whenever the search jumps to an unrelated structure. A real change of electronic state at a given structure shows against its single point, and is then listed as a doubt."}, "known_errors": ["This sort of step hasn't been checked against measurements. Where 17 of our saddles' energies from the gas were set against experiments, mostly for small molecules on silicon and metals, r²SCAN+rVV10 was off by 0.38 eV on average (70% of their mean size), and too low in 16. On the same structures the error was 0.30 eV (55%) in rev-vdW-DF2, 0.28 eV (51%) in RPBE.", "In 94 random steps of this kind, a second search with two to four times the tries found a path more than 0.1 eV lower, or one with no barrier, in 6, where barriers averaged 1.0 eV. Six slower ones hadn't ended, and neither search can find a mechanism that wasn't among its routes.", "On our structures, mostly of non-metals, VASP's single points repeated 133 of r²SCAN+rVV10's barriers to 0.008 eV on average (1% of their mean size), and 159 reaction energies to 0.012 eV (1%). A finer k-mesh moved such values by under 0.01 eV on average (under 1%), and by 0.17 eV at most.", "Energies are electronic ones, extrapolated to no smearing, with no zero-point, thermal or entropy terms and no spin–orbit coupling. They hold for this slab and coverage, and the slab's size wasn't varied for this case."], "doubts": ["Some of these results are doubtful; see the notes after them."], "reacting_bonds": {"site_and_mechanism": "the two bonded atoms swap places directly, with no adatom or vacancy to help"}, "outcome": "5 saddles were found on the path.", "values": [{"quantity": "barrier", "definition": "The energy of saddle 4 less that of the surface before the step. It's the path's largest rise from a minimum to a later saddle. In HSE06-D3(BJ), another of the path's saddles or minima gives a larger value, which is the one given.", "eV": {"r²SCAN+rVV10": 1.55, "HSE06-D3(BJ)": 1.61, "rev-vdW-DF2": 1.24, "RPBE": 1.29}, "agreement": "The slab's 3 methods with dispersion span 0.37 eV, or 24% of r²SCAN+rVV10's value.", "zero_point_term_to_add_eV": {"r²SCAN+rVV10": -0.04}}, {"quantity": "reverse barrier", "definition": "The energy of saddle 4 less that of the path's end. It's the largest such rise on the way back from the path's end. In HSE06-D3(BJ), another of the path's saddles or minima gives a larger value, which is the one given.", "eV": {"r²SCAN+rVV10": 1.76, "HSE06-D3(BJ)": 1.8, "rev-vdW-DF2": 1.46, "RPBE": 1.53}, "agreement": "The slab's 3 methods with dispersion span 0.34 eV, or 19% of r²SCAN+rVV10's value.", "zero_point_term_to_add_eV": {"r²SCAN+rVV10": -0.04}}, {"quantity": "reaction energy", "definition": "The energy of the path's end less that of the surface before the step. It's negative where the step releases energy. The product is the minimum in which this path ends, and may not be the lowest.", "eV": {"r²SCAN+rVV10": -0.2, "HSE06-D3(BJ)": -0.19, "rev-vdW-DF2": -0.22, "RPBE": -0.24}, "agreement": "The slab's 3 methods with dispersion agree on the sign, and span 0.03 eV, or 15% of r²SCAN+rVV10's value. RPBE, without dispersion, has the same sign as r²SCAN+rVV10.", "zero_point_term_to_add_eV": {"r²SCAN+rVV10": 0.0}}, {"quantity": "reaction energy to the lowest product found", "definition": "The same equation's energy, to the lowest product of a separate search over sites and conformers, which was built by rule and relaxed by DFT. No path to that product was calculated. This case's series take this value. In it Ge23 is bonded to Si8, Si19 and Si7; Si7 is bonded to Si11, Si38, Si39 and Ge23.", "eV": {"r²SCAN+rVV10": -0.35, "HSE06-D3(BJ)": -0.34, "rev-vdW-DF2": -0.39, "RPBE": -0.42}, "agreement": "The slab's 3 methods with dispersion agree on the sign, and span 0.05 eV, or 14% of r²SCAN+rVV10's value. RPBE, without dispersion, has the same sign as r²SCAN+rVV10."}], "rate_constants": {"about": "log₁₀ of rates in s⁻¹ over one saddle at one site, by harmonic transition-state theory. Each takes its method's energies, and r²SCAN+rVV10's quantum vibrations of the atoms that the zero-point terms cover, with those under 50 cm⁻¹ raised to that. The spread is that of the methods with dispersion. It isn't the whole error, since tunnelling, other paths, anharmonic motion and the other atoms' entropy are left out. None is given where a barrier is too low for the theory, or from a molecule that the method binds by under 3kT. They haven't been checked against measurements, and aren't rates of growth or etching.", "tables": [{"of": "From the surface before the step over saddle 4.", "rates": [{"celsius": 400, "log10_per_second": {"r²SCAN+rVV10": 1.8, "HSE06-D3(BJ)": 1.6, "rev-vdW-DF2": 4.1, "RPBE": 3.8}, "spread_in_decades": 2.5}, {"celsius": 600, "log10_per_second": {"r²SCAN+rVV10": 4.5, "HSE06-D3(BJ)": 4.3, "rev-vdW-DF2": 6.3, "RPBE": 6.0}, "spread_in_decades": 2.0}, {"celsius": 800, "log10_per_second": {"r²SCAN+rVV10": 6.1, "HSE06-D3(BJ)": 6.0, "rev-vdW-DF2": 7.6, "RPBE": 7.4}, "spread_in_decades": 1.6}, {"celsius": 1000, "log10_per_second": {"r²SCAN+rVV10": 7.3, "HSE06-D3(BJ)": 7.2, "rev-vdW-DF2": 8.5, "RPBE": 8.3}, "spread_in_decades": 1.3}]}, {"of": "Backwards from the path's end over saddle 4.", "rates": [{"celsius": 400, "log10_per_second": {"r²SCAN+rVV10": 0.4, "HSE06-D3(BJ)": 0.2, "rev-vdW-DF2": 2.6, "RPBE": 2.1}, "spread_in_decades": 2.4}, {"celsius": 600, "log10_per_second": {"r²SCAN+rVV10": 3.4, "HSE06-D3(BJ)": 3.3, "rev-vdW-DF2": 5.1, "RPBE": 4.7}, "spread_in_decades": 1.8}, {"celsius": 800, "log10_per_second": {"r²SCAN+rVV10": 5.3, "HSE06-D3(BJ)": 5.2, "rev-vdW-DF2": 6.6, "RPBE": 6.3}, "spread_in_decades": 1.4}, {"celsius": 1000, "log10_per_second": {"r²SCAN+rVV10": 6.5, "HSE06-D3(BJ)": 6.5, "rev-vdW-DF2": 7.7, "RPBE": 7.5}, "spread_in_decades": 1.2}]}]}, "notes": ["HSE06-D3(BJ)'s values are less sure, since the program warned of the surface before the step, saddle 1, saddle 2, saddle 3, saddle 4, saddle 5 and the path's end (dispersion reference change, gap may close).", "In rev-vdW-DF2 the atoms' moments differ much from r²SCAN+rVV10's in saddle 5."], "states": {"about": "All of these are r²SCAN+rVV10's, unless a key names another method. An atom's number is its place in the cell, and a bonded neighbour is any atom within about 1.3 times the sum of the covalent radii, which at a saddle can be a mere contact. Energies count from the surface before the step, with any arriving gas far away. An imaginary wavenumber is from DFT's curvature along a direction that the optimiser's model gave, so its size is a lower limit. Bader's charges are left out where their basins were doubtful, and on a slab with covalent bonds between like atoms, where their signs can mislead. Löwdin's are on another scale, and are too positive by the electrons that their orbitals miss, as their mean shows. Atoms' moments are Hirshfeld's. A slab's gap and edges are those of the whole thin slab at its k-points, surface states and underside included, so they aren't the material's own. Those points omit Γ, so they can overstate even the slab's gap, and serve only to compare states. The dipole is the whole cell's, and is positive where its positive end is on top.", "in_order": [{"state": "the surface before the step", "is": "a minimum", "energy_eV": 0.0, "bonded_neighbours_Å": {"Si11": "Si27 2.31, Si12 2.34, Ge23 2.35", "Ge23": "Si11 2.35, Si38 2.40, Si39 2.43, Si7 2.43"}, "loewdin_charges_e": {"Si11": 0.27, "Ge23": -0.07, "mean of all atoms": 0.04}, "gap_eV": {"r²SCAN+rVV10": 0.75, "HSE06-D3(BJ)": 1.14}, "band_edges_from_the_vacuum_eV": {"r²SCAN+rVV10": {"highest_filled": -5.41, "lowest_empty": -4.66}, "HSE06-D3(BJ)": {"highest_filled": -5.58, "lowest_empty": -4.44}}, "dipole_e_Å": -0.31}, {"state": "the path's start", "is": "a minimum", "energy_eV": 0.0}, {"state": "saddle 1", "is": "a saddle", "energy_eV": 0.25, "imaginary_wavenumber_per_cm": 175, "bonded_neighbours_Å": {"Si11": "Si27 2.31, Si12 2.33, Ge23 2.35", "Ge23": "Si11 2.35, Si7 2.35, Si38 2.39, Si39 2.45"}, "loewdin_charges_e": {"Si11": 0.28, "Ge23": -0.1, "mean of all atoms": 0.04}, "moments_muB": {"cell": 0.0, "Si8": -0.33, "Si7": 0.3}, "gap_eV": {"r²SCAN+rVV10": 0.49, "HSE06-D3(BJ)": 0.8}, "dipole_e_Å": -0.29}, {"state": "intermediate 1", "is": "a minimum", "energy_eV": 0.17}, {"state": "saddle 2", "is": "a saddle", "energy_eV": 1.12, "imaginary_wavenumber_per_cm": 210, "bonded_neighbours_Å": {"Si11": "Si27 2.31, Si12 2.35, Ge23 2.37", "Ge23": "Si11 2.37, Si7 2.37, Si38 2.47"}, "loewdin_charges_e": {"Si11": 0.24, "Ge23": -0.13, "mean of all atoms": 0.04}, "moments_muB": {"cell": 0.0, "Si8": -0.18, "Ge23": 0.12}, "gap_eV": {"r²SCAN+rVV10": 0.29, "HSE06-D3(BJ)": 0.56}, "dipole_e_Å": -0.26, "other_bonds_since_the_reactants": "Si7–Si39 formed, and Ge23–Si39 parted"}, {"state": "intermediate 2", "is": "a minimum", "energy_eV": 0.98, "other_bonds_since_the_reactants": "Si7–Si39 formed, and Ge23–Si39 parted"}, {"state": "saddle 3", "is": "a saddle", "energy_eV": 1.05, "imaginary_wavenumber_per_cm": 37, "bonded_neighbours_Å": {"Si11": "Si12 2.34, Si27 2.39, Si39 2.60, Ge23 2.42", "Ge23": "Si11 2.42, Si7 2.42, Si38 2.56"}, "loewdin_charges_e": {"Si11": 0.15, "Ge23": -0.14, "mean of all atoms": 0.04}, "gap_eV": {"r²SCAN+rVV10": 0.67, "HSE06-D3(BJ)": 0.95}, "dipole_e_Å": -0.18, "other_bonds_since_the_reactants": "Si7–Si39 and Si11–Si39 formed, and Ge23–Si39 parted"}, {"state": "intermediate 3", "is": "a minimum", "energy_eV": 1.04, "other_bonds_since_the_reactants": "Si11–Si39 and Si12–Si39 formed, and Ge23–Si39 parted"}, {"state": "saddle 4", "is": "a saddle", "energy_eV": 1.55, "imaginary_wavenumber_per_cm": 27, "bonded_neighbours_Å": {"Si11": "Si39 2.41, Si38 2.46, Si27 2.47, Ge23 2.41", "Ge23": "Si7 2.38, Si11 2.41"}, "loewdin_charges_e": {"Si11": 0.06, "Ge23": 0.1, "mean of all atoms": 0.04}, "gap_eV": {"r²SCAN+rVV10": 0.57, "HSE06-D3(BJ)": 0.85}, "dipole_e_Å": -0.18, "other_bonds_since_the_reactants": "Si11–Si38 and Si11–Si39 formed, and Si11–Si12, Ge23–Si38 and Ge23–Si39 parted"}, {"state": "intermediate 4", "is": "a minimum", "energy_eV": 1.0, "other_bonds_since_the_reactants": "Si11–Si38, Si11–Si39, Si12–Ge23 and Si12–Si39 formed, and Ge23–Si38 and Ge23–Si39 parted"}, {"state": "saddle 5", "is": "a saddle", "energy_eV": 1.43, "imaginary_wavenumber_per_cm": 116, "bonded_neighbours_Å": {"Si11": "Si39 2.32, Si38 2.37, Si7 2.55, Ge23 2.44", "Ge23": "Si11 2.44, Si12 2.60, Si7 2.63"}, "loewdin_charges_e": {"Si11": 0.06, "Ge23": 0.01, "mean of all atoms": 0.04}, "moments_muB": {"cell": 0.0, "Si12": -0.45, "Si27": 0.17, "Si8": 0.12}, "gap_eV": {"r²SCAN+rVV10": 0.33, "HSE06-D3(BJ)": 0.57}, "dipole_e_Å": -0.23, "other_bonds_since_the_reactants": "Si7–Si11, Si11–Si38, Si11–Si39 and Si12–Ge23 formed, and Si11–Si12, Si11–Si27, Ge23–Si38 and Ge23–Si39 parted"}, {"state": "the path's end", "is": "a minimum", "energy_eV": -0.2, "bonded_neighbours_Å": {"Si11": "Si38 2.36, Si7 2.37, Si39 2.37, Ge23 2.37", "Ge23": "Si11 2.37, Si27 2.37, Si12 2.41"}, "loewdin_charges_e": {"Si11": 0.07, "Ge23": 0.17, "mean of all atoms": 0.04}, "gap_eV": {"r²SCAN+rVV10": 0.76, "HSE06-D3(BJ)": 1.14}, "dipole_e_Å": -0.29, "other_bonds_since_the_reactants": "Si7–Si11, Si11–Si38, Si11–Si39, Si12–Ge23 and Ge23–Si27 formed, and Si7–Ge23, Si11–Si12, Si11–Si27, Ge23–Si38 and Ge23–Si39 parted"}]}, "structures": {"about": "Positions in Å of the reacting groups and the atoms that hold them, with the vacuum along +z. The slab is periodic in its plane, so two bonded atoms may be printed a cell apart. The minima and saddles are r²SCAN+rVV10's.", "the path's start": "Si7 8.17 3.75 15.43; Si11 8.58 7.61 14.65; Si12 10.80 7.57 15.39; Ge23 7.64 5.58 13.92; Si27 7.67 9.60 13.90; Si38 5.64 5.68 12.60; Si39 9.47 5.68 12.34", "saddle 1": "Si7 8.58 3.75 14.80; Si11 8.66 7.66 14.68; Si12 10.87 7.58 15.41; Ge23 7.62 5.70 13.90; Si27 7.68 9.59 13.90; Si38 5.62 5.69 12.58; Si39 9.52 5.69 12.35", "saddle 2": "Si7 8.40 4.14 14.34; Si11 8.58 7.65 14.64; Si12 10.81 7.69 15.40; Ge23 6.93 5.95 14.75; Si27 7.69 9.64 13.90; Si38 5.64 5.76 12.66; Si39 9.55 5.44 12.51", "saddle 3": "Si7 8.32 4.12 14.48; Si11 8.21 7.16 14.39; Si12 10.48 7.50 14.86; Ge23 6.53 5.60 15.16; Si27 7.67 9.40 13.77; Si38 5.69 5.66 12.74; Si39 9.48 5.76 12.61", "saddle 4": "Si7 8.35 3.79 14.86; Si11 7.68 6.66 13.89; Si12 10.35 7.49 15.07; Ge23 6.86 5.41 15.79; Si27 7.59 9.13 13.72; Si38 5.76 5.81 12.63; Si39 9.47 5.79 12.54", "saddle 5": "Si7 8.33 4.12 15.18; Si11 7.75 6.15 13.76; Si12 10.65 7.34 15.24; Ge23 8.32 6.58 16.10; Si27 7.62 9.36 13.75; Si38 5.72 5.73 12.62; Si39 9.54 5.75 12.34", "the path's end": "Si7 8.16 3.76 15.38; Si11 7.67 5.53 13.88; Si12 10.84 7.58 15.42; Ge23 8.54 7.57 14.71; Si27 7.67 9.60 13.88; Si38 5.68 5.67 12.61; Si39 9.47 5.68 12.36"}, "notes_on_the_results": {"doubts": ["In at least one state a bare dimer is flat, with opposed spins, where the clean face's are buckled. ", "The program warned of the lowest product in HSE06-D3(BJ) (dispersion reference change)."]}, "run_times": ["r²SCAN+rVV10 relaxation in our DFT code, with the learned potential PET-MAD choosing the steps, 6 runs (144 atoms): 45 to 74 s each on 16 vCPUs (AMD EPYC).", "r²SCAN+rVV10 single point in our DFT code, with a search for lower electronic states, 34 runs (144 atoms): 113 to 668 s each on 16 vCPUs (AMD EPYC, Intel Xeon).", "search for the step's paths with the learned potential PET-MAD and D3(BJ) (144 atoms): 4,504 s on 16 vCPUs (AMD EPYC).", "r²SCAN+rVV10 search for saddles and their ends in our DFT code, with the learned potential PET-MAD choosing the steps, 2 runs (144 atoms): 4,553 to 13,915 s each on 16 vCPUs (AMD EPYC).", "rev-vdW-DF2 single point in our DFT code, with a search for lower electronic states, 2 runs (144 atoms): 72 to 76 s each on 16 vCPUs (AMD EPYC).", "RPBE single point in our DFT code, with a search for lower electronic states, 2 runs (144 atoms): 56 to 133 s each on 16 vCPUs (AMD EPYC, Intel Xeon).", "HSE06-D3(BJ) single point in our DFT code, with a search for lower electronic states, 2 runs (144 atoms): 17 to 25 s each on one H200.", "rev-vdW-DF2 single points on 6 structures in our DFT code, with a search for lower electronic states (144 atoms): 807 s on 16 vCPUs (AMD EPYC).", "RPBE single points on 6 structures in our DFT code, with a search for lower electronic states (144 atoms): 576 s on 16 vCPUs (AMD EPYC).", "HSE06-D3(BJ) single points on 6 structures in our DFT code, with a search for lower electronic states (144 atoms): 190 s on one H200.", "r²SCAN+rVV10 force constants by finite differences in our DFT code, 7 runs (144 atoms): 477 to 4,112 s each on 16 vCPUs (AMD EPYC, Intel Xeon)."]}